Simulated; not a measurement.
{"subject": "Diffusion of one Au adatom on bare WC(0001), ending in W", "series": ["Adatoms on bare WC(0001), ending in W, in which the adatom changes", "Au adatoms on bare faces of compounds and semiconductors, in which the substrate changes"], "substrate": "The cell has W₄₈C₃₆ and one adatom, in 10.07 × 10.07 Å at 120°, and is 24.0 Å high. The slab was cut from the bulk crystal, with 7 atomic layers, and W outermost on both sides. The lowest 3 are held at the bulk's places. Its lattice constants are r²SCAN+rVV10's. The clean slab was relaxed in each semilocal method, also from one random shake, which found nothing lower by over 0.02 eV.", "method": {"r²SCAN+rVV10": "Plane-wave PAW in the DFT code, with a cutoff of 450 eV (the middle of a smooth one), 3 × 3 k-points centred on Γ, Gaussian smearing of 0.15 eV extrapolated to zero, and a dipole correction. Sites and saddles were run without spin, unless a test of each found a lower magnetic state. Each site and saddle is converged to 0.03 eV/Å on DFT's own forces, and each saddle's DFT curvature along its path is negative or nearly zero, unless a doubt says otherwise. Forces had an SCF tolerance of 1e-6 eV an atom, which is looser than the default. Each energy had the default, and the program's search for lower electronic states.", "rev-vdW-DF2": "Converged in the same way in the same cell, with a cutoff of 420 eV. Its points began at r²SCAN+rVV10's, and it had no search of its own for other sites or paths.", "RPBE": "Converged in the same way in the same cell, with a cutoff of 420 eV. Its points began at r²SCAN+rVV10's, and it had no search of its own for other sites or paths.", "search": "The learned potential PET-MAD-S v1.6.0, corrected to this case's 12 r²SCAN+rVV10 points, proposed the structures. From 6 unlike places it found 2 sites and traced 2 paths between sites. Exchange with the surface's atoms isn't covered. Every energy here is DFT's, but which sites a saddle joins, and the stability of each point in other directions, rest on that corrected potential.", "left_out": "The energies have no zero-point or thermal part, and no spin–orbit coupling. The cell is neutral, and the surface has no defects but those named."}, "known_errors": ["Against 87 measured barriers on flat faces, mostly of metals, r²SCAN+rVV10's median error is 26% (0.08 eV), more often too high than too low, which misses our mark of 20%. Between cases that share an adatom or a substrate and differ by over 0.1 eV, it has the right order in 169 of 186 pairs, with a mean error of 47% of the mean difference. The measurements have errors too, and those of different laboratories sometimes differ severalfold. Only 9 of them aren't on metals (Ge(001), Si(001), TiO2(110), graphene), and there the median error is 31% (0.09 eV), or 26% in PBEsol.", "Against 26 measured adsorption energies of metal atoms, nearly all on metals, r²SCAN+rVV10's median error is 26% (0.53 eV; always guessing the measured median gives 15%), and it binds too strongly in 21. That misses our mark of 10%.", "A harder search from other starts, begun on another potential, was made for 19 random cases of this sort (4 slower ones, on the less symmetric faces above all, had not ended, and may do worse). It changed 1 of 18 barriers by over 0.03 eV (+0.12 eV), and 3 more had a value in only one of the searches. Rearranged structures are only met by chance, and it met one over 0.1 eV below the usual search's lowest in 4 of those cases. In one its lowest site was 0.1 eV (3%) lower.", "Thicker or wider slabs of this sort weren't tried with an adatom."], "meanings": "An adsorption energy is from the clean slab and the free atom, and is negative where the atom binds. A barrier for hopping is the highest saddle on the lowest route that was found from the adatom's lowest site to a copy of it, less that site's energy. A structure counts as rearranged, and not as a site, if an atom of the slab has left its place, or if the adatom lies over 2 Å below where it would touch the slab from above (by covalent radii).", "energies_eV": {"barrier for hopping, in the easiest direction": {"r²SCAN+rVV10": 0.312, "rev-vdW-DF2": 0.252, "RPBE": 0.215}, "adsorption energy": {"r²SCAN+rVV10": -4.153, "rev-vdW-DF2": -3.766, "RPBE": -3.031}}, "agreement_between_methods": ["The barrier for hopping spans 0.097 eV among these 3 methods, or 37% of their mean size.", "The adsorption energy spans 1.122 eV among these 3 methods, or 31% of their mean size.", "They agree on the sign of each energy that more than one of them gives."], "rates_per_second": {"about": "At 25, 100, 250 and 400 °C, for crossing one copy of that saddle from the site that its barrier counts from, by transition-state theory with no tunnelling or recrossing. Every method takes r²SCAN+rVV10's prefactors, which treat the adatom alone, on a held slab, as a quantum harmonic oscillator. The prefactors haven't been checked against measurements, and an error of 0.1 eV in a barrier changes a rate 49-fold at 25 °C and 5.6-fold at 400 °C.", "hopping, in the easiest direction": {"prefactor": "1.5e12, 1.5e12, 1.5e12, 1.5e12 (from vibrations of 1.8, 1.8 and 3.7 THz at the site, and 2.1 and 3.7 THz across the saddle)", "r²SCAN+rVV10": "8.1e6, 9.3e7, 1.5e9, 7.0e9", "rev-vdW-DF2": "8.3e7, 6.0e8, 5.7e9, 2.0e10", "RPBE": "3.5e8, 1.9e9, 1.3e10, 3.7e10", "fastest_over_slowest": "44, 20, 8.6, 5.3"}}, "routes_in_r²SCAN+rVV10": {"barrier for hopping, in the easiest direction": "Routes of this height span the whole plane. On the corrected potential one of them has 2 moves, of 1.7 and 1.7 Å, and advances by (2.5, 1.4) Å."}, "sites_and_saddles_in_r²SCAN+rVV10": {"lowest site": {"nearest_neighbours_A": "3 W at 2.69", "height_over_the_clean_slab's_outermost_atom_A": 2.07, "most_displaced_atom_of_the_slab": "W, by 0.06 Å", "adatom's_Bader_charge_e": -0.51, "adatom's_Hirshfeld_moment_muB": 0.0, "change_in_the_work_function_eV": -0.64, "atoms_around_the_adatom_A": "Au 0.00 0.00 0.00; W 0.87 -1.50 -2.05; W -1.74 0.00 -2.05; W 0.87 1.50 -2.05; C 0.00 0.00 -3.39; W -1.68 -2.92 -2.07; W -1.68 2.92 -2.07; W 3.37 0.00 -2.07"}, "saddle of the hop": {"energy_over_the_lowest_site_eV": 0.312, "nearest_neighbours_A": "2 W at 2.63", "height_over_the_clean_slab's_outermost_atom_A": 2.16, "most_displaced_atom_of_the_slab": "W, by 0.06 Å", "adatom's_Bader_charge_e": -0.51, "adatom's_Hirshfeld_moment_muB": 0.0, "change_in_the_work_function_eV": -0.56, "adatom's_rough_share_of_the_motion_along_the_path": 0.98, "atoms_around_the_adatom_A": "Au 0.00 0.00 0.00; W -0.20 -1.51 -2.14; W -0.20 1.51 -2.14; W 2.33 0.00 -2.13; W -2.74 0.00 -2.14; C -1.04 0.00 -3.48; C 1.48 -1.46 -3.50; C 1.48 1.46 -3.50"}, "other site 1": {"energy_over_the_lowest_site_eV": 0.23, "nearest_neighbours_A": "3 W at 2.72", "height_over_the_clean_slab's_outermost_atom_A": 2.14, "most_displaced_atom_of_the_slab": "W, by 0.05 Å", "adatom's_Bader_charge_e": -0.54, "adatom's_Hirshfeld_moment_muB": 0.0, "change_in_the_work_function_eV": -0.54, "atoms_around_the_adatom_A": "Au 0.00 0.00 0.00; W -0.86 1.49 -2.11; W -0.86 -1.49 -2.11; W 1.72 0.00 -2.11; C -1.68 0.00 -3.47; C 0.84 1.45 -3.47; C 0.84 -1.46 -3.47; W -3.38 0.00 -2.14; W 1.69 2.93 -2.14; W 1.69 -2.93 -2.14"}}, "clean_surface": {"work_function_eV": {"r²SCAN+rVV10": 5.18, "rev-vdW-DF2": 5.11, "RPBE": 4.81}, "top_layer's_d_band_centre_from_the_Fermi_level_eV": {"r²SCAN+rVV10": {"W": 0.45}}}, "free_atom": {"moment_muB": {"r²SCAN+rVV10": 1.0, "rev-vdW-DF2": 1.0, "RPBE": 1.0}}, "run_times": ["r²SCAN+rVV10 relaxation of a clean slab (84 atoms): 477 s on 16 vCPUs (Intel Xeon).", "search for sites and paths on the learned potential PET-MAD-S v1.6.0 (85 atoms): 80 s on 8 vCPUs (Intel Xeon).", "r²SCAN+rVV10 single points that steer the search in the DFT code, 2 runs (85 atoms): 12 to 16 s each on one H100.", "search for sites and paths on the learned potential PET-MAD-S v1.6.0, corrected to the DFT points so far, 3 runs (85 atoms): 89 to 167 s each on 8 vCPUs (AMD EPYC, Intel Xeon).", "r²SCAN+rVV10 points that settle a minimum, and its search for lower states, in the DFT code, 2 runs (85 atoms): 39 to 41 s each on one H100.", "r²SCAN+rVV10 points that settle a saddle, and its search for lower states, in the DFT code (85 atoms): 44 s on one H100.", "r²SCAN+rVV10 single point of a clean slab, with the search for lower states, in the DFT code (84 atoms): 567 s on 16 vCPUs (AMD EPYC).", "r²SCAN+rVV10 states of a free atom in the DFT code (1 atoms): 21 s on 8 vCPUs (AMD EPYC).", "r²SCAN+rVV10 single points for the adatom's vibrations in the DFT code, 2 runs (85 atoms): 20 to 34 s each on one H100.", "rev-vdW-DF2 relaxation of a clean slab, 2 runs (84 atoms): 36 to 369 s each on 16 vCPUs (AMD EPYC).", "rev-vdW-DF2 single point of a clean slab, with the search for lower states, in the DFT code (84 atoms): 295 s on 16 vCPUs (AMD EPYC).", "rev-vdW-DF2 states of a free atom in the DFT code (1 atoms): 17 s on 8 vCPUs (AMD EPYC).", "rev-vdW-DF2 points that settle a minimum, and its search for lower states, in the DFT code, 2 runs (85 atoms): 29 to 31 s each on one H100.", "rev-vdW-DF2 points that settle a saddle, and its search for lower states, in the DFT code (85 atoms): 38 s on one H100.", "RPBE relaxation of a clean slab, 2 runs (84 atoms): 22 to 275 s each on 16 vCPUs (AMD EPYC).", "RPBE single point of a clean slab, with the search for lower states, in the DFT code (84 atoms): 259 s on 16 vCPUs (AMD EPYC).", "RPBE states of a free atom in the DFT code (1 atoms): 9 s on 8 vCPUs (AMD EPYC).", "RPBE points that settle a minimum, and its search for lower states, in the DFT code, 2 runs (85 atoms): 28 to 32 s each on one H100.", "RPBE points that settle a saddle, and its search for lower states, in the DFT code (85 atoms): 42 s on one H100."]}